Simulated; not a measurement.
{"material": "TiSi on AlGaAs₂(001)", "family": "semiconductors under one contact", "design": {"semiconductor": "AlGaAs2", "face": "(001)", "contact": "TiSi"}, "name": "TiSi on AlGaAs₂(001)", "semiconductor": "AlGaAs2", "semiconductor_face": "(001)", "contact": "TiSi", "contact_structure": "FeB type", "contact_space_group": "Pnma", "spin": "none, so any magnetic order is left out", "terminating_element": null, "segregated_element": null, "method": "Periodic cells of alternating semiconductor and contact, each with two interfaces and its own orientation of the contact, which takes the strain. The learned potential PET-MAD chose each cell's endings and arrangement. Our DFT code then relaxed all but the semiconductor's middle in r²SCAN (PAW, 480 eV). A barrier joins r²SCAN's Fermi level to the bulk's HSE06 band edges through the electrostatic potential in that middle, with spin–orbit coupling in the valence edge. It and the interface energy are means of the cell's two interfaces. The interface energy is against the bulk semiconductor and the strained contact, whose strain energy is the learned potential's, at the chemical potentials given, which are in the middle of any range that is left free, and against the pure element for any added atoms. That with no reservoir has each cell at the potentials that favour it least, of those that the two crystals allow with the difference between the two mixed elements held as given. A relaxation has settled once its forces are under 0.12 eV/Å and the next step promises under 0.03 eV, or once they are under 0.35 eV/Å and two steps have gained under 0.03 eV.", "check_against_measurements": {"summary": "The calculated electron barriers were compared with 84 published values, for cleanly laid metals and a few silicides on 16 semiconductors, and their difference between two semiconductors under one contact was 0.42 eV off (root mean square), or 0.38 eV without two partly finished cases. Diamond, SiC, GaN and ZnO were then set aside, as their barriers had been 0.6 to 1.2 eV off in separate checks of changing the contact, and on the other eleven it was 0.30 eV off, against 0.58 eV for predicting none, with barriers that were 0.16 eV too low on average, and nearly 0.4 eV on ZnS, ZnTe and CdTe. The difference between two contacts on one III–V crystal was worse than predicting none, and so was that between two nitrides or other such compounds on Si or Ge. On Ge, counting a later comparison, six of the seven contacts that were calculated under 0.35 eV measure 0.49 to 0.60. The ordered alloys, InAs, GaSb, AlSb, AlP, BP, BAs, BeTe, CdSe, the polar faces of CdS, compound contacts on any of these but Si and Ge, hole barriers, interface energies and the effect of changing the face are unchecked.", "properties": {"electron barrier": {"bar": "missed, with an error in a change of 0.42 eV, against a bar of 0.40 and 1.50 for predicting no change, once two partly finished cases are counted", "least_change_taken_as_resolved": "0.45 eV"}}, "failed": {"a barrier's change between two contacts on one III–V crystal": "an error in a change of 0.22 eV, against a bar of 0.40 and 0.17 for predicting no change", "a barrier's change between two nitrides or other such compounds on Si or Ge": "an error in a change of 0.36 eV, against a bar of 0.40 and 0.26 for predicting no change"}}, "notes": ["with one cell, the barrier is that of the arrangement found, and another search could give a different one", "arsenic's chemical potential is against its layers as r²SCAN relaxed them, which lie much further apart than in grey arsenic", "every interface is clean and at 0 K; the search lets the outer 3 to 4 Å of each crystal mix, which for a reactive metal can take up most or all of the contact, as that may be only 11 Å thick", "the search is short and can miss the lowest arrangement, and the barriers have no image lowering or band bending", "the k-mesh is shifted to leave out the zone's centre, so states at a band's very edge aren't sampled; a negative barrier means that the Fermi level lies in the band, and its size is rough", "VASP supplied the band edges' small steps from the k-mesh to the true extrema, and the spin–orbit shift", "the two mixed elements' chemical potentials differ as the energies of formation of AlAs and GaAs do, or as nearly as the contact allows", "AlGaAs₂ is an ordered crystal, which stands for the alloy with equal parts", "a parent compound's calculated gap is 0.2 to 0.4 eV too narrow, so this crystal's is probably narrower than the real alloy's"], "caution": "Some of these results are doubtful; see the notes after them.", "electron_barrier_eV": 0.7, "hole_barrier_eV": 1.04, "hse06_band_gap_eV": 1.74, "interface_energy_J_per_m2": 0.81, "interface_energy_with_no_reservoir_J_per_m2": 1.72, "values_are": "means over the cells", "cells_without_a_result": 0, "barrier_standard_error_eV": 0.14, "barrier_standard_error_is": "from the 0.14 eV by which such a contact's cells usually scatter", "chemical_potentials_against_the_elements_eV": {"Al": -0.79, "Ga": -0.45, "As": -0.45, "Ti": -0.8, "Si": -0.8}, "cells": [{"contact_face": "(011)", "contact_strains_percent": [2.9, -2.4], "area_angstrom2": 80.6, "formula": "Al20As46Ga20Si32Ti40", "electron_barrier_eV": 0.7, "hole_barrier_eV": 1.04, "interface_energy_J_per_m2": 0.81, "k_mesh": [4, 4, 1], "largest_force_eV_per_angstrom": 0.2, "relaxation_settled": true, "thickest_mixed_layer_angstrom": 0.0, "contact_atoms": 72, "contact_atoms_over_3.6_angstrom_from_the_semiconductors": 49, "structure_from_the_learned_potential": {"lattice_angstrom": [[4.015, 8.029, 0.0], [-8.029, 4.015, 0.0], [0.37, -1.177, 37.984]], "species": ["Ti", "Ti", "Ti", "Ti", "Si", "Si", "Si", "Si", "Si", "Si", "Si", "Si", "Ti", "Ti", "Ti", "Ti", "Ti", "Ti", "Ti", "Ti", "As", "As", "As", "As", "As", "Al", "Al", "Al", "Al", "Al", "As", "As", "As", "As", "As", "Ga", "Ga", "Ga", "Ga", "Ga", "As", "As", "As", "As", "As", "Al", "Al", "Al", "Al", "Al", "As", "As", "As", "As", "As", "Ga", "Ga", "Ga", "Ga", "Ga", "As", "As", "As", "As", "As", "Al", "Al", "Al", "Al", "Al", "As", "As", "As", "As", "As", "Ga", "Ga", "Ga", "Ga", "Ga", "As", "As", "As", "As", "As", "Al", "Al", "Al", "Al", "Al", "As", "As", "As", "As", "As", "Ga", "Ga", "Ga", "Ga", "Ga", "As", "As", "As", "As", "As", "As", "Ti", "Ti", "Ti", "Ti", "Ti", "Ti", "Ti", "Ti", "Si", "Si", "Si", "Si", "Si", "Si", "Si", "Si", "Ti", "Ti", "Ti", "Ti", "Ti", "Ti", "Ti", "Ti", "Si", "Si", "Si", "Si", "Si", "Si", "Si", "Si", "Ti", "Ti", "Ti", "Ti", "Ti", "Ti", "Ti", "Ti", "Si", "Si", "Si", "Si", "Si", "Si", "Si", "Si", "Ti", "Ti", "Ti", "Ti"], "cartesian_positions_angstrom": [[0.286, 5.647, -15.664], [-4.385, 9.776, -15.65], [-5.725, 3.614, -15.62], [-2.405, 3.734, -15.615], [-1.988, 9.011, -14.926], [1.825, 7.659, -14.912], [-4.234, 5.643, -14.89], [-0.008, 3.002, -14.87], [1.981, 4.261, -14.367], [-4.045, 2.203, -14.158], [-1.917, 5.882, -14.162], [-3.906, 11.888, -14.131], [-3.743, 7.696, -13.427], [-6.347, 5.775, -13.405], [-0.308, 7.757, -13.388], [-1.681, 1.654, -13.373], [2.403, 6.271, -12.92], [-0.184, 4.523, -12.913], [-2.326, 10.356, -12.886], [-3.646, 4.299, -12.887], [-5.9, 7.971, -11.6], [-2.074, 8.143, -11.447], [1.589, 8.049, -11.363], [-5.679, 4.18, -11.308], [-1.842, 3.781, -11.23], [-2.017, 6.06, -10.044], [1.997, 5.983, -9.972], [-2.009, 10.105, -9.915], [-5.99, 6.138, -9.892], [-2.039, 1.872, -9.792], [-0.025, 6.008, -8.584], [-4.034, 10.065, -8.546], [-3.968, 6.062, -8.533], [0.025, 1.97, -8.504], [-0.044, 10.04, -8.468], [-0.017, 4.014, -7.118], [-3.996, 8.056, -7.1], [-0.012, 8.002, -7.098], [-4.008, 4.045, -7.093], [-4.0, 12.034, -7.065], [-6.008, 4.015, -5.663], [2.005, 4.018, -5.695], [2.002, 8.026, -5.676], [-2.004, 4.018, -5.675], [-2.005, 8.027, -5.667], [-2.007, 10.037, -4.256], [-6.022, 6.022, -4.256], [2.007, 6.022, -4.256], [-2.007, 2.007, -4.256], [-2.007, 6.022, -4.256], [0.0, 10.037, -2.844], [-4.015, 6.022, -2.844], [-4.015, 10.037, -2.844], [0.0, 2.007, -2.844], [0.0, 6.022, -2.844], [-4.015, 4.015, -1.422], [-4.015, 8.029, -1.422], [0.0, 0.0, -1.422], [0.0, 4.015, -1.422], [0.0, 8.029, -1.422], [-6.022, 4.015, 0.0], [2.007, 4.015, 0.0], [2.007, 8.029, 0.0], [-2.007, 4.015, 0.0], [-2.007, 8.029, 0.0], [-2.007, 10.037, 1.411], [-6.022, 6.022, 1.411], [2.007, 6.022, 1.411], [-2.007, 2.007, 1.411], [-2.007, 6.022, 1.411], [0.0, 10.037, 2.822], [-4.015, 6.022, 2.822], [-4.015, 10.037, 2.822], [0.0, 2.007, 2.822], [0.0, 6.022, 2.822], [-4.015, 4.015, 4.245], [-4.015, 8.029, 4.245], [0.0, 0.0, 4.245], [0.0, 4.015, 4.245], [0.0, 8.029, 4.245], [-6.018, 4.007, 5.671], [2.007, 4.012, 5.675], [2.002, 8.025, 5.675], [-2.003, 4.006, 5.685], [-2.007, 8.033, 5.702], [-5.979, 6.013, 7.059], [1.983, 6.019, 7.07], [-2.049, 1.993, 7.085], [-1.961, 6.008, 7.093], [-2.043, 10.057, 7.104], [0.016, 1.96, 8.421], [-3.97, 5.978, 8.503], [-4.077, 10.045, 8.519], [-0.045, 10.054, 8.535], [0.032, 6.051, 8.562], [0.024, 3.941, 9.809], [-3.894, 8.01, 9.858], [-0.063, 0.032, 9.908], [-3.98, 4.014, 9.988], [-0.078, 8.086, 9.998], [-5.952, 7.485, 11.24], [1.925, 8.941, 11.344], [-1.826, 4.052, 11.373], [-6.114, 3.794, 11.373], [-2.149, 8.157, 11.696], [2.058, 5.932, 11.918], [0.232, 7.615, 12.828], [3.685, 7.783, 12.837], [-2.421, 5.833, 12.962], [-5.662, 5.688, 12.961], [-2.282, 2.408, 13.412], [-1.709, 10.307, 13.434], [0.352, 4.394, 13.444], [-4.332, 8.456, 13.497], [0.065, 1.856, 14.164], [-4.096, 4.186, 14.192], [1.899, 6.315, 14.302], [-1.96, 7.845, 14.367], [0.032, 9.091, 14.874], [-3.786, 10.503, 14.918], [-1.803, 4.445, 14.942], [-6.023, 7.103, 14.951], [-6.301, 4.477, 15.663], [-3.618, 6.348, 15.675], [2.44, 8.412, 15.662], [-0.284, 6.45, 15.677], [-2.218, 9.18, 16.473], [-0.218, 3.126, 16.442], [-3.536, 3.049, 16.448], [2.492, 5.078, 16.452], [-5.859, 6.474, 17.235], [0.176, 8.484, 17.2], [-2.03, 5.03, 17.231], [-4.041, 11.079, 17.219], [-1.87, 1.72, 17.85], [-3.878, 7.737, 17.843], [-5.713, 3.22, 17.843], [0.31, 5.202, 17.848], [-1.488, 7.093, 18.644], [0.515, 1.07, 18.662], [-4.193, 5.154, 18.662], [1.824, 7.169, 18.648], [-0.127, 9.854, 19.342], [1.876, 3.838, 19.357], [-1.442, 3.763, 19.366], [-3.454, 9.783, 19.346], [-3.761, 7.208, 20.162], [-1.755, 1.186, 20.172], [0.076, 5.728, 20.157], [-5.946, 3.683, 20.164], [0.215, 2.446, 20.796], [-1.781, 8.472, 20.778], [-3.605, 3.861, 20.796], [2.418, 5.896, 20.781], [0.607, 7.799, 21.557], [-5.425, 5.758, 21.518], [-2.107, 5.844, 21.549], [3.928, 7.868, 21.577]]}, "structure_relaxed_in_r2scan": {"lattice_angstrom": [[4.015, 8.029, 0.0], [-8.029, 4.015, 0.0], [0.402, -1.149, 37.998]], "species": ["Ti", "Ti", "Ti", "Ti", "Si", "Si", "Si", "Si", "Si", "Si", "Si", "Si", "Ti", "Ti", "Ti", "Ti", "Ti", "Ti", "Ti", "Ti", "As", "As", "As", "As", "As", "Al", "Al", "Al", "Al", "Al", "As", "As", "As", "As", "As", "Ga", "Ga", "Ga", "Ga", "Ga", "As", "As", "As", "As", "As", "Al", "Al", "Al", "Al", "Al", "As", "As", "As", "As", "As", "Ga", "Ga", "Ga", "Ga", "Ga", "As", "As", "As", "As", "As", "Al", "Al", "Al", "Al", "Al", "As", "As", "As", "As", "As", "Ga", "Ga", "Ga", "Ga", "Ga", "As", "As", "As", "As", "As", "Al", "Al", "Al", "Al", "Al", "As", "As", "As", "As", "As", "Ga", "Ga", "Ga", "Ga", "Ga", "As", "As", "As", "As", "As", "As", "Ti", "Ti", "Ti", "Ti", "Ti", "Ti", "Ti", "Ti", "Si", "Si", "Si", "Si", "Si", "Si", "Si", "Si", "Ti", "Ti", "Ti", "Ti", "Ti", "Ti", "Ti", "Ti", "Si", "Si", "Si", "Si", "Si", "Si", "Si", "Si", "Ti", "Ti", "Ti", "Ti", "Ti", "Ti", "Ti", "Ti", "Si", "Si", "Si", "Si", "Si", "Si", "Si", "Si", "Ti", "Ti", "Ti", "Ti"], "cartesian_positions_angstrom": [[0.268, 5.646, -15.673], [-4.391, 9.751, -15.672], [-5.716, 3.613, -15.628], [-2.415, 3.73, -15.624], [-2.009, 9.013, -14.925], [1.815, 7.624, -14.915], [-4.24, 5.637, -14.878], [-0.041, 3.0, -14.869], [1.959, 4.249, -14.372], [-4.056, 2.185, -14.185], [-1.931, 5.867, -14.166], [-3.912, 11.884, -14.186], [-3.745, 7.741, -13.442], [-6.36, 5.776, -13.404], [-0.31, 7.754, -13.369], [-1.688, 1.614, -13.368], [2.426, 6.248, -12.932], [-0.179, 4.532, -12.922], [-2.34, 10.398, -12.887], [-3.621, 4.25, -12.894], [-5.908, 7.966, -11.572], [-2.067, 8.121, -11.441], [1.614, 8.044, -11.351], [-5.667, 4.217, -11.302], [-1.826, 3.795, -11.198], [-2.007, 6.061, -10.018], [1.987, 5.967, -9.985], [-1.991, 10.097, -9.943], [-5.98, 6.155, -9.862], [-2.042, 1.869, -9.79], [-0.015, 6.003, -8.559], [-4.025, 10.062, -8.559], [-3.958, 6.059, -8.504], [0.023, 1.969, -8.485], [-0.046, 10.039, -8.455], [-0.016, 4.009, -7.104], [-3.992, 8.062, -7.1], [-0.008, 8.001, -7.092], [-4.009, 4.04, -7.081], [-3.998, 12.021, -7.07], [-6.012, 4.013, -5.657], [2.009, 4.019, -5.689], [2.007, 8.026, -5.673], [-2.004, 4.017, -5.665], [-2.004, 8.029, -5.661], [-2.007, 10.037, -4.256], [-6.022, 6.022, -4.256], [2.007, 6.022, -4.256], [-2.007, 2.007, -4.256], [-2.007, 6.022, -4.256], [0.0, 10.037, -2.844], [-4.015, 6.022, -2.844], [-4.015, 10.037, -2.844], [0.0, 2.007, -2.844], [0.0, 6.022, -2.844], [-4.015, 4.015, -1.422], [-4.015, 8.029, -1.422], [0.0, 0.0, -1.422], [0.0, 4.015, -1.422], [0.0, 8.029, -1.422], [-6.022, 4.015, 0.0], [2.007, 4.015, 0.0], [2.007, 8.029, 0.0], [-2.007, 4.015, 0.0], [-2.007, 8.029, 0.0], [-2.007, 10.037, 1.411], [-6.022, 6.022, 1.411], [2.007, 6.022, 1.411], [-2.007, 2.007, 1.411], [-2.007, 6.022, 1.411], [0.0, 10.037, 2.822], [-4.015, 6.022, 2.822], [-4.015, 10.037, 2.822], [0.0, 2.007, 2.822], [0.0, 6.022, 2.822], [-4.015, 4.015, 4.245], [-4.015, 8.029, 4.245], [0.0, 0.0, 4.245], [0.0, 4.015, 4.245], [0.0, 8.029, 4.245], [-6.017, 3.998, 5.659], [2.01, 4.01, 5.655], [2.001, 8.028, 5.658], [-2.006, 3.999, 5.668], [-2.006, 8.031, 5.69], [-5.977, 6.01, 7.05], [1.991, 6.018, 7.055], [-2.05, 1.99, 7.091], [-1.96, 5.997, 7.085], [-2.035, 10.051, 7.117], [0.025, 1.97, 8.413], [-3.968, 5.998, 8.483], [-4.082, 10.065, 8.51], [-0.039, 10.012, 8.55], [0.042, 6.035, 8.525], [0.086, 3.954, 9.817], [-3.906, 8.03, 9.882], [-0.09, 0.051, 9.92], [-3.988, 4.021, 9.965], [-0.026, 8.02, 10.051], [-5.932, 7.37, 11.218], [1.955, 9.032, 11.306], [-1.796, 4.097, 11.342], [-6.126, 3.762, 11.353], [-2.222, 8.21, 11.774], [2.02, 5.98, 11.986], [0.178, 7.657, 12.779], [3.622, 7.828, 12.847], [-2.464, 5.84, 12.96], [-5.684, 5.653, 12.957], [-2.271, 2.443, 13.395], [-1.697, 10.342, 13.455], [0.357, 4.414, 13.424], [-4.408, 8.475, 13.478], [0.061, 1.878, 14.206], [-4.092, 4.202, 14.22], [1.858, 6.362, 14.333], [-1.975, 7.874, 14.344], [0.049, 9.089, 14.875], [-3.8, 10.517, 14.909], [-1.8, 4.47, 14.933], [-6.032, 7.099, 14.95], [-6.314, 4.474, 15.667], [-3.631, 6.373, 15.658], [2.442, 8.435, 15.677], [-0.318, 6.466, 15.681], [-2.211, 9.189, 16.456], [-0.224, 3.147, 16.45], [-3.541, 3.057, 16.453], [2.485, 5.098, 16.441], [-5.87, 6.499, 17.237], [0.177, 8.504, 17.204], [-2.039, 5.031, 17.23], [-4.038, 11.072, 17.218], [-1.861, 1.73, 17.86], [-3.875, 7.749, 17.84], [-5.711, 3.23, 17.85], [0.313, 5.227, 17.85], [-1.491, 7.108, 18.635], [0.512, 1.083, 18.663], [-4.197, 5.162, 18.654], [1.832, 7.178, 18.654], [-0.111, 9.87, 19.363], [1.889, 3.851, 19.375], [-1.434, 3.784, 19.373], [-3.439, 9.798, 19.356], [-3.752, 7.218, 20.161], [-1.754, 1.202, 20.18], [0.079, 5.739, 20.162], [-5.937, 3.694, 20.172], [0.224, 2.453, 20.806], [-1.759, 8.474, 20.785], [-3.594, 3.9, 20.806], [2.431, 5.921, 20.788], [0.626, 7.804, 21.573], [-5.416, 5.775, 21.535], [-2.087, 5.869, 21.575], [3.944, 7.894, 21.581]]}}], "notes_on_the_results": {"notes": ["in cell 1 the two interfaces together are rich in the semiconductor's anions, as the search could choose among a face's endings and add atoms; a real contact with fewer to draw on could have another barrier", "the search could add or remove atoms at the chemical potentials given, as if from a reservoir, and the interface energy includes what that gained; had the two crystals been their only source, with pure elements left over or the alloy's proportions shifted, the same cells would give 1.72 J/m², or less if those elements reacted in turn", "along (001) this ordered alloy is a stack of pure planes, and the search tried only three of each face's four endings, so which parent compound's layer meets the contact, and a surplus of up to a plane, may come from that limit or from only a slight preference"]}, "run_times": ["structure search with the learned potential PET-MAD, 2 runs (158 to 209 atoms): 471 to 616 s each on 16 vCPUs (Intel Xeon).", "r²SCAN relaxation in our DFT code (158 atoms): 268 s on 16 vCPUs (AMD EPYC).", "r²SCAN single point in our DFT code (158 atoms): 420 s on 60 vCPUs (Intel Xeon)."]}